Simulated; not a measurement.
{"formula": "Sr6Zn5In", "space_group": "Cmmm", "property": "electric field gradients and quadrupole couplings", "method": {"name": "r²SCAN", "program": "dft", "known_error": "In our tests on 74 crystals, 83 quadrupole couplings of various elements lay typically 10% from the measured ones, and within 25% four times in five, though small ones can be far off."}, "notes": ["The gradients are for atoms at rest. Vzz is the tensor's principal value of largest size. A coupling is the size of eQVzz/h, for the isotope's tabulated quadrupole moment Q (Stone, IAEA, INDC(NDS)-0833, 2021). A site's number counts its element's sites in the structure's order.", "Spin–orbit coupling is left out, which can move the gradients at and beside In. In our tests it moved some heavy elements' by next to nothing, and Bi's in Bi₂Se₃ by over half."], "caution": "Some of these results are doubtful; see the notes after them.", "values": {"sites": {"Sr1": {"Vzz_1e21_V_per_m2": 1.07, "asymmetry": 0.79, "isotope": "87Sr", "quadrupole_coupling_size_MHz": 7.88, "highest_NQR_line_MHz": 1.24}, "Sr2": {"Vzz_1e21_V_per_m2": -1.7, "asymmetry": 0.12, "isotope": "87Sr", "quadrupole_coupling_size_MHz": 12.5, "highest_NQR_line_MHz": 2.09}, "Zn1": {"Vzz_1e21_V_per_m2": -1.27, "asymmetry": 0.56, "isotope": "67Zn", "quadrupole_coupling_size_MHz": 3.75, "highest_NQR_line_MHz": 1.07}, "Zn2": {"Vzz_1e21_V_per_m2": -0.59, "asymmetry": 0.1, "isotope": "67Zn", "quadrupole_coupling_size_MHz": 1.76, "highest_NQR_line_MHz": 0.525}, "Zn3": {"Vzz_1e21_V_per_m2": -1.16, "asymmetry": 0.09, "isotope": "67Zn", "quadrupole_coupling_size_MHz": 3.43, "highest_NQR_line_MHz": 1.03}, "In": {"Vzz_1e21_V_per_m2": -2.12, "asymmetry": 0.41, "Vzz_axis": "along c", "isotope": "115In", "quadrupole_coupling_size_MHz": 39.5, "highest_NQR_line_MHz": 6.49}}}, "structure": {"cell": {"a": 5.512, "b": 16.554, "c": 7.921}, "sites": [["Sr", "4k", 0, 0, 0.2417], ["Sr", "8n", 0, 0.3311, 0.2468], ["Zn", "2b", 0.5, 0, 0], ["Zn", "4i", 0, 0.1672, 0], ["Zn", "4j", 0, 0.1602, 0.5], ["In", "2c", 0.5, 0, 0.5]], "relaxed_in": "r²SCAN", "starting_structure": "a calculated one from the Alexandria database"}, "ground_state": {"method": "r²SCAN", "program": "dft", "energy_above_hull_meV_per_atom": 46, "magnetic_order": "none"}, "notes_on_the_results": {"notes": ["At In, a coarser mesh of k-points changes the gradient by 14%.", "By Löwdin's projections, In's p orbital along the axis of Vzz holds 0.87 electrons, and the two across it 0.87 each on average. These counts move charge from anions to cations, so they compare only between sites with like neighbours, and to about 0.03 electron. In our tests an imbalance of under 0.2 electron followed the gradient poorly.", "At Sr1, Sr2, Zn1, Zn2 and Zn3, a coarser mesh of k-points may change the gradient by up to a quarter, or by 0.04 × 10²¹ V/m² where it is small."]}, "run_times": {"this_property": ["r²SCAN single point with electric field gradients, 2 runs (12 atoms): 10 s (540 k-points) and 18 s (300 k-points) on 16 vCPUs.", "r²SCAN single point (12 atoms, 300 k-points): 27 s on 16 vCPUs (Intel Xeon).", "Together these used 15 vCPU-minutes."]}}